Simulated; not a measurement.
{"formula": "Cs2CdSnI6", "space_group": "Fm-3m", "property": "relaxed structure and formation energy", "method": {"name": "r²SCAN+rVV10", "program": "our DFT code"}, "notes": ["A learned potential took the relaxation's first steps, and DFT finished it. No distortion of lower symmetry was looked for, except any that an order of spins or orbitals brings, so the crystal may be unstable against one.", "The values with spin–orbit coupling rest on a further run, with no atom moved. All the others leave it out. In our tests on six compounds, our DFT code and VASP differed by 0.01 eV per atom on average in the coupling's effect on the formation energy.", "The hull is built from a list of measured and predicted phases of these elements, in the same method. Most of those were relaxed by a learned potential and then loosely by DFT, which in a few left the potential's cell as it was.", "The formation energy is relative to bcc Cs, hcp Cd, grey Sn and solid I₂.", "Our list of phases has no other structure of this formula, so none was compared."], "caution": "Some of these results are doubtful; see the notes after them.", "structure": {"cell": {"a": 12.074}, "sites": [["Cs", "8c", 0.25, 0.25, 0.25], ["Cd", "4a", 0, 0, 0], ["Sn", "4b", 0.5, 0.5, 0.5], ["I", "24e", 0.245, 0, 0]], "relaxed_in": "r²SCAN+rVV10", "before_relaxation": {"source": "a calculated one from the Alexandria database", "space_group": "Fm-3m", "cell": {"a": 12.31}, "sites": [["Cs", "8c", 0.25, 0.25, 0.25], ["Cd", "4a", 0, 0, 0], ["Sn", "4b", 0.5, 0.5, 0.5], ["I", "24e", 0.2451, 0, 0]]}}, "values": {"formation_energy_eV_per_atom": -1.084, "energy_above_hull_meV_per_atom": 31, "cohesive_energy_eV_per_atom": 2.59, "band_gap_eV": 0.77, "gap_is_direct": false, "least_direct_gap_eV": 1.63, "density_g_per_cm3": 4.75, "volume_Å3_per_atom": 44.0, "magnetic_order": "none", "formation_energy_with_spin_orbit_eV_per_atom": -1.069, "band_gap_with_spin_orbit_eV": 0.71, "least_direct_gap_with_spin_orbit_eV": 1.5, "dimensions_of_bonding": 3, "is_polar": false, "nearest_neighbours_Å": {"Cd–I": 2.96, "Sn–I": 3.08, "Cs–I": 4.27}, "neighbours": {"Cs": "12 I at 4.27 Å [CsI₁₂ cuboctahedron]", "Cd": "6 I at 2.96 Å [CdI₆ octahedron]", "Sn": "6 I at 3.08 Å [SnI₆ octahedron]", "I": "1 Cd at 2.96 Å, 1 Sn at 3.08 Å (Cd–I–Sn 180°) and 4 Cs at 4.27 Å"}, "lowest_mixture_of_other_formulas": [{"formula": "CsSnI3", "space_group": "Pnma", "share_of_atoms": 0.5, "formation_energy_eV_per_atom": -1.071, "structure_is_from": "the Materials Project"}, {"formula": "Cs2CdI4", "space_group": "P2_1/m", "share_of_atoms": 0.35, "formation_energy_eV_per_atom": -1.352, "structure_is_from": "the Materials Project"}, {"formula": "CdI2", "space_group": "P6_3mc", "share_of_atoms": 0.15, "formation_energy_eV_per_atom": -0.71, "structure_is_from": "the Materials Project"}], "energy_above_that_mixture_meV_per_atom": 31}, "notes_on_the_results": {"notes": ["Through its 6 I, Cd shares corners with 6 Sn. Through its 6 I, Sn shares corners with 6 Cd. That count leaves out Cs.", "No moments survive from a start with parallel spins.", "The band gap is indirect, from X to L. The least direct gap lies at a point near k = (0.6, 0.48, 0.41). Here k is in the reciprocal axes of the conventional cell.", "At its size, the gap in r²SCAN+rVV10 is typically 20 to 40% too narrow, by our tests, and can be under half the real one."], "on_the_method": {"known_error": "On compounds with a large volume per atom in our tests, it missed measured formation enthalpies by 0.06 eV per atom and volumes by 1.7% on average. Its competing phases and elements may have used any of our builds. Put on one zero, their energies agreed within 0.13 meV per atom in nine of ten, but about one magnetic run in fifty ended in another state."}}, "run_times": {"relaxation_and_ground_state": ["The learned potential PET-MAD, first guess at the structure, which DFT may not use (10 atoms): 13 s on 4 vCPUs (AMD EPYC).", "Our DFT code, r²SCAN+rVV10 single point, 2 runs (10 atoms): 10 s (3×3×3 k-mesh, spin-polarised) and 11 s (16 k-points) on 4 vCPUs.", "Our DFT code, r²SCAN+rVV10 relaxation (10 atoms, 3×3×3 k-mesh, 5 steps): 28 s on 4 vCPUs (Intel Xeon).", "Our DFT code, r²SCAN+rVV10 relaxation (10 atoms, 5×5×5 k-mesh, 2 steps): 8 s on 16 vCPUs (Intel Xeon).", "Our DFT code, r²SCAN+rVV10 single point with band energies, 2 runs (10 atoms, 3×3×3 k-mesh): 21 s (bands at 31 k-points) and 26 s (bands at 22 k-points) on 4 vCPUs (Intel Xeon).", "Our DFT code, r²SCAN+rVV10 single point with band energies (10 atoms, 3×3×3 k-mesh, bands at 48 k-points): 15 s on 16 vCPUs (Intel Xeon).", "Our DFT code, r²SCAN+rVV10+SOC single point with band energies (10 atoms, 16 k-points, bands at 9 k-points): 13 s on 16 vCPUs (Intel Xeon).", "Together these used 17 vCPU-minutes."]}}